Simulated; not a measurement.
{"formula": "Dy2Fe3Si5", "space_group": "P4/mnc", "property": "electric field gradients and quadrupole couplings", "method": {"name": "r²SCAN", "program": "our DFT code", "known_error": "In our tests on 74 crystals, none a known magnet or with a U, 83 quadrupole couplings lay typically 10% from the measured ones, but small ones can be far off, and in four salts with nearly degenerate d orbitals Fe's Mössbauer splittings were mostly 1.6 to 3 times too large."}, "notes": ["The gradients are for atoms at rest. Vzz is the tensor's principal value of largest size. A site's number counts its element's sites in the structure's order.", "In our tests on five metals of lanthanides with 4f in the core, each relaxed in both codes, our DFT code's and VASP's gradients at atoms other than the lanthanide and Pt differed by up to a quarter, and small ones and their asymmetries by more.", "The remaining notes are on the crystal's structure and ground state.", "Dy is calculated as trivalent, with its 4f electrons held in the core, so their moment and levels are left out. Its PAW file is pslibrary's, regenerated with an added f projector that was set by agreement with VASP.", "r²SCAN puts the magnetic metals Cr, Fe and Co too low in energy beside many of their compounds, so one that has been made can seem unstable, most of all where that element is among its competing phases.", "r²SCAN can give a metal moments that are too large, or that the real one lacks, and can choose the wrong order."], "caution": "Some of these results are doubtful; see the notes after them.", "structure": {"cell": {"a": 10.292, "c": 5.483}, "sites": [["Dy", "8h", 0.0687, 0.2371, 0], ["Fe", "4d", 0, 0.5, 0.25], ["Fe", "8h", 0.3542, 0.624, 0], ["Si", "4e", 0, 0, 0.2739], ["Si", "8g", 0.1779, 0.6779, 0.25], ["Si", "8h", 0.1787, 0.4799, 0]], "relaxed_in": "r²SCAN", "starting_structure": "a calculated one from the Materials Project"}, "values": {"sites": {"Dy": {"Vzz_1e21_V_per_m2": null}, "Fe1": {"Vzz_1e21_V_per_m2": 2.84, "asymmetry": 0.03, "Vzz_axis": "at right angles to c"}, "Fe2": {"Vzz_1e21_V_per_m2": 2.2, "asymmetry": 0.37, "Vzz_axis": "at right angles to c"}, "Si1": {"Vzz_1e21_V_per_m2": 3.58, "asymmetry": 0.02}, "Si2": {"Vzz_1e21_V_per_m2": 3.84, "asymmetry": 0.7}, "Si3": {"Vzz_1e21_V_per_m2": -4.24, "asymmetry": 0.45}}}, "ground_state": {"method": "r²SCAN", "program": "our DFT code", "energy_above_hull_meV_per_atom": 1, "magnetic_order_without_4f_moments": "antiferromagnetic"}, "notes_on_the_results": {"notes": ["In 10²¹ V/m², Vzz comes out as +9.12 (asymmetry 0.41) at Dy. That isn't given as a value, since the 4f electrons are frozen as a round shell, which leaves out their own gradient.", "By Löwdin's projections, Fe1's d orbitals hold 7.10 electrons, and dxy + dx²−y² − (dxz + dyz)/2 − dz² is +0.07, with z along the axis of Vzz; Fe2's d orbitals hold 7.09 electrons, and dxy + dx²−y² − (dxz + dyz)/2 − dz² is +0.10, with z along the axis of Vzz. These counts move charge from anions to cations, so they compare only between sites with like neighbours, and to about 0.03 electron. A positive imbalance makes Vzz more positive, but uneven p orbitals, which aren't counted, often outweigh it.", "At Si1, Si2 and Si3, a coarser mesh of k-points may change the gradient by up to a quarter, or by 0.04 × 10²¹ V/m² where it is small.", "The gradients are those of the magnetic state, whose order, uneven filling of the orbitals or slight distortion can give a site a gradient or an asymmetry that the structure's symmetry forbids. Where it makes a site's atoms differ, the largest is given. Vzz runs from +8.73 to +9.12 at Dy."]}, "run_times": {"this_property": ["Our DFT code, r²SCAN single point with electric field gradients, 2 runs (80 atoms, spin-polarised): 5.2 min (72 k-points) and 8.6 min (90 k-points) on 16 vCPUs (AMD EPYC).", "Our DFT code, r²SCAN single point (80 atoms, 80 k-points, spin-polarised): 9.6 min on 16 vCPUs (AMD EPYC).", "Together these used 6.2 vCPU-hours."]}}